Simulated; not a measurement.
{"formula": "GaAl2Sb3", "space_group": "Cc", "property": "point defect", "of": {"defect": "interstitial H"}, "method": {"name": "r²SCAN+rVV10 supercell at one k-point, searched from several starting structures in PBEsol, corrected for its size, and set against HSE06's band edges", "program": "VASP 6.6.1, with our DFT code for the band edges and the permittivity, and pydefect 0.10.1 for the correction", "known_error": "Hydrogen's levels were 0.07 eV from measured ones on average in eight semiconductors; formation energies were 0.5 eV off for Schottky and Frenkel pairs, nearly all in halides, and a like calculation of neutral oxygen vacancies was 0.8 eV off."}, "notes": ["Charges from +1 to −1 were calculated, in a supercell of 48 atoms whose images lie 11.5 Å apart. There, at one mean-value k-point, away from Γ, VASP relaxed eleven defect structures with PBEsol, and then, with r²SCAN+rVV10, the best at each charge that the defect held. A relaxation stops, often at its first step in the second functional, once it is predicted to gain under 4 meV more in the first or 8 meV in the second, and that gain is counted. One that runs out of steps may have up to 50 meV left. The size correction (after Kumagai and Oba) uses a static permittivity of 12.7 to 12.8 by axis.", "H₂ is taken as no richer than at 1000 K and 1 bar, and all else is at 0 K.", "Only its likeliest places were calculated, so a lower one may have been missed. Only the nearest neighbours are listed, so longer bonds may be left out.", "The remaining notes are on the crystal's structure and ground state.", "The gap in r²SCAN+rVV10 is typically 20 to 30% too narrow, by our tests.", "With spin–orbit coupling a gap in r²SCAN+rVV10 is usually too narrow, so it needn't be nearer the real one than the gap without."], "values": {"host_band_gap_eV": 1.58, "stable_charges": [1, -1], "transition_levels": [{"charges": "+1/-1", "above_valence_band_eV": 0.47, "below_conduction_band_eV": 1.12}], "formation_energy_with_fermi_level_at_valence_band_top_eV": {"+1": 1.45, "-1": 2.38}, "formation_energy_with_fermi_level_in_mid_gap_eV": 1.59, "growth_for_these_energies": {"favours_the_defect": "most", "chemical_potentials_from_elements_at_0_K_eV": {"H": -0.71}, "in_equilibrium_with": ["H₂ gas at 1000 K and 1 bar"]}}, "structure": {"cell": {"a": 7.518, "b": 13.024, "c": 7.519, "beta": 109.38}, "sites": [["Ga", "4a", 0, 0.0828, 0], ["Al", "4a", -0.0003, 0.2496, 0.5], ["Al", "4a", 0.0005, 0.4165, 1.0003], ["Sb", "4a", 0.1244, 0.0826, 0.3736], ["Sb", "4a", 0.1244, 0.2489, 0.8752], ["Sb", "4a", 0.1266, 0.4166, 0.3756]], "relaxed_in": "r²SCAN+rVV10", "starting_structure": "a calculated one from the Alexandria database"}, "ground_state": {"method": "r²SCAN+rVV10", "program": "our DFT code", "energy_above_hull_meV_per_atom": 3, "magnetic_order": "none"}, "notes_on_the_results": {"notes": ["Aligned by the mean electrostatic potential, HSE06's valence-band top lies 0.18 eV below r²SCAN+rVV10's, and its conduction-band bottom 0.15 eV above r²SCAN+rVV10's, whose gap is 1.25 eV with the supercell's settings. These values leave out spin–orbit coupling, which narrows the ground state's gap by 0.21 eV. Unless it is said below, a deep level stays put while those edges move, so its depth changes by that edge's shift.", "The level (+1/−1) takes more than one electron at once (negative U), and there the charge 0 lies 0.44 eV higher by a hydrogen-like estimate.", "At a charge of +1, it has 1 Sb at 1.74 Å and 1 Ga at 1.80 Å. At a charge of −1, it has 2 Al at 1.77 to 1.85 Å."]}, "run_times": {"this_property": ["Our DFT code, r²SCAN single point, 2 runs (12 atoms): 10 s (3×3×3 k-mesh) and 43 s (5×5×5 k-mesh) on 4 vCPUs.", "Our DFT code, r²SCAN single point with band energies (12 atoms, 3×3×3 k-mesh, bands at 76 k-points): 12 s on 16 vCPUs (Intel Xeon).", "Our DFT code, r²SCAN single point with band energies, 4 runs (12 atoms): from 11 s (3×3×3 k-mesh, bands at 9 k-points) to 20 s (4×4×4 k-mesh, bands at 4 k-points) on 4 vCPUs (AMD EPYC), summing to 67 s.", "Our DFT code, HSE06 single point with band energies (12 atoms, 36 k-points, bands at 2 k-points): 2.2 min on 16 vCPUs (AMD EPYC).", "Our DFT code, r²SCAN DFPT Γ-point phonons, permittivity and Born charges with their ground state (12 atoms, 4×4×4 k-mesh, 6×6×6 k-mesh for the density and further k-points of its own for the field's response): 4.3 min on 16 vCPUs (AMD EPYC).", "pydefect, finite-size charge corrections, 11 runs: 2 to 3 s each on 4 vCPUs (Intel Xeon), summing to 25 s.", "Its runs, timed or not, include those on the perfect crystal, and any on an element, but not those behind its hull of competing phases."]}}